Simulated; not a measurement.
{"formula": "Mg2Rh", "space_group": "P-62m", "property": "plasma frequency and Fermi velocity", "method": {"name": "r²SCAN", "program": "The DFT code and BoltzTraP2 26.3.1", "known_error": "In our tests on 28 metals, its plasma frequencies missed the measured ones by 13% in the median and were mostly too high, most of all in the magnets Fe and FeSn, at 1.7 and 2.6 times the measured."}, "notes": ["BoltzTraP2 interpolated the bands from 756 irreducible k-points. The sums over the Fermi surface are at 300 K, without spin–orbit coupling. The plasma frequency is Drude's, unscreened. All electrons are taken to have one mean free path λ, which isn't calculated. Correlations that make electrons heavier are left out."], "caution": "The crystal's structure or ground state is in some doubt; see the notes after the results.", "structure": {"cell": {"a": 7.451, "c": 3.141}, "sites": [["Mg", "3f", 0.3874, 0, 0], ["Mg", "3g", 0.7202, 0, 0.5], ["Rh", "1a", 0, 0, 0], ["Rh", "2d", "1/3", "2/3", 0.5]], "relaxed_in": "r²SCAN", "starting_structure": "a calculated one from the Alexandria database"}, "values": {"plasma_frequency_eV": 5.42, "rms_fermi_velocity_1e5_m_per_s": 7.73, "resistivity_times_mean_free_path_1e-16_ohm_m2": 13.7, "lowest_plasma_frequency_eV": 4.43, "highest_plasma_frequency_eV": 5.85, "resistivity_times_mean_free_path_along_best_axis_1e-16_ohm_m2": 12.4, "resistivity_times_mean_free_path_along_worst_axis_1e-16_ohm_m2": 17.2}, "ground_state": {"method": "r²SCAN", "program": "dft", "energy_above_hull_meV_per_atom": 54, "magnetic_order": "none"}, "notes_on_the_results": {"notes": ["The plasma frequency is 5.85 eV in the ab plane and 4.43 along c, with a root mean square of 5.42. On their own k-mesh, these sums have 0.32 states per eV and atom at the Fermi level.", "The resistivity times λ is 12.4 × 10⁻¹⁶ Ω m² in the ab plane and 17.2 along c, with a harmonic mean of 13.7.", "The remaining notes are on the crystal's structure and ground state.", "The crystal lies 54 meV per atom above another structure of this formula, one from the Materials Project in space group I4/mmm."]}, "run_times": {"this_property": ["r²SCAN single point with band energies, 2 runs (9 atoms, 351 k-points): 29 s (bands at 64 k-points) and 41 s (bands at 132 k-points) on 4 vCPUs (Intel Xeon).", "r²SCAN single point with band energies, 5 runs (9 atoms, 351 k-points): from 18 s (bands at 300 k-points) to 34 s (bands at 320 k-points) on 16 vCPUs (Intel Xeon), summing to 2.2 min.", "BoltzTraP2, band interpolation and Boltzmann transport, 4 runs (9 atoms, 6 bands): from 6 s (132 irreducible k-points) to 9 s (756 irreducible k-points) on 4 vCPUs (AMD EPYC), summing to 30 s.", "Together these used 41 vCPU-minutes."]}}